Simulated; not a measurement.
{"formula": "C6H16Cl6HfN2S2", "space_group": "P2_1/c", "property": "relaxed structure and formation energy", "method": {"name": "r²SCAN+rVV10", "program": "dft", "known_error": "On molecular and organic crystals with hydrogen in our tests, none with a Hubbard U, it put 14 formation energies 0.1 eV per atom below their measured enthalpies, and made volumes 5% too small, on average. Its competing phases and elements may have used any of our builds. Put on one zero, their energies agreed within 0.13 meV per atom in nine of ten, but about one magnetic run in fifty ended in another state."}, "notes": ["The values with spin–orbit coupling rest on a further run, with no atom moved. All the others leave it out.", "The hull is built from a list of measured and predicted phases of these elements, in the same method. Most of those were relaxed by a learned potential and then loosely by DFT, which in a few left the potential's cell as it was.", "In our tests the cohesive energies of 22 transition metals missed by 0.4 eV per atom on average, and a compound carries its elements' errors in proportion.", "The formation energy leaves out zero-point energy, which matters with so much hydrogen.", "The cohesive energy is relative to free atoms, and not to free molecules.", "An organic compound can lie far above the hull and still keep, since its bonds change only over high barriers.", "The groups are judged by their atoms' distances, and leave out bonds to metals.", "A label such as H1 counts that element's sites, in the structure's order.", "Our list of phases has no other structure of this formula, so none was compared.", "In a crystal of molecules, the gap in r²SCAN+rVV10 was typically 35 to 45% narrower than by G₀W₀ in our tests."], "values": {"formation_energy_eV_per_atom": -0.552, "energy_above_hull_meV_per_atom": 133, "cohesive_energy_eV_per_atom": 4.0, "band_gap_eV": 4.06, "gap_is_direct": true, "least_direct_gap_eV": 4.06, "density_g_per_cm3": 2.2, "volume_Å3_per_atom": 13.05, "magnetic_order": "none", "formation_energy_with_spin_orbit_eV_per_atom": -0.552, "band_gap_with_spin_orbit_eV": 4.06, "least_direct_gap_with_spin_orbit_eV": 4.06, "covalent_groups_of_non_metals_per_formula_unit": {"C3H8NS": 2}, "dimensions_of_bonding": 0, "is_polar": false, "nearest_neighbours_Å": {"H–C": 1.09, "N–C": 1.29, "H–S": 1.36, "H–Cl": 2.33, "Hf–Cl": 2.45}, "neighbours": {"N": "3 C (1 at 1.29, 1 at 1.45 and 1 at 1.46 Å)", "H1, H2, H3, H4, H5, H7 and H8": "1 C at 1.09 Å", "H6": "1 S at 1.36 Å, facing 1 Cl at 2.33 Å (S–H···Cl 156°)", "Hf": "6 Cl (2 at 2.45 and 4 at 2.46 Å) [HfCl₆ octahedron]", "C1 and C2": "3 H at 1.09 Å and 1 N at 1.45 to 1.46 Å", "C3": "1 H at 1.09 Å, 1 N at 1.29 Å and 1 S at 1.71 Å (N–C–S 125°)", "S": "1 H at 1.36 Å and 1 C at 1.71 Å", "Cl1": "1 H at 2.33 Å (bonded to another atom) and 1 Hf at 2.46 Å", "Cl2 and Cl3": "1 Hf at 2.45 to 2.46 Å"}, "lowest_mixture_of_other_formulas": [{"formula": "(NH4)2HfCl6", "space_group": "Fm-3m", "share_of_atoms": 0.515, "formation_energy_eV_per_atom": -1.178, "structure_is_by_analogy": true}, {"formula": "CH4", "space_group": "I-43m", "share_of_atoms": 0.303, "formation_energy_eV_per_atom": -0.258, "structure_is_from": "the Materials Project"}, {"formula": "C", "share_of_atoms": 0.121}, {"formula": "S", "share_of_atoms": 0.061}], "energy_above_that_mixture_meV_per_atom": 133}, "measured": ["Measured at 295 K: a = 8.096 Å, b = 15.258 Å, c = 8.224 Å and β = 113.02° (Hagfeldt et al., New Journal of Chemistry, 2003; COD 7050503). The relaxed volume is 7.9% smaller. In the measured cell, the relaxed fractional coordinates put the farthest atom 0.57 Å from its measured place.", "Measured: volume 14.17 Å³/atom (295 K, diffraction)."], "structure": {"cell": {"a": 7.713, "b": 15.336, "c": 7.737, "beta": 109.73}, "sites": [["N", "4e", 0.3525, 0.1477, 0.6728], ["H", "4e", 0.0986, 0.2083, 0.6136], ["H", "4e", 0.194, 0.2123, 0.4358], ["H", "4e", 0.1577, 0.0482, 0.59], ["H", "4e", 0.2851, 0.219, 0.1313], ["H", "4e", 0.3065, 0.0584, 0.4591], ["H", "4e", 0.2652, 0.7228, 0.4722], ["H", "4e", 0.3909, 0.0122, 0.685], ["H", "4e", 0.4162, 0.6026, 0.6307], ["Hf", "2a", 0, 0, 0], ["C", "4e", 0.226, 0.2174, 0.5838], ["C", "4e", 0.2992, 0.0603, 0.5976], ["C", "4e", 0.503, 0.1598, 0.8094], ["S", "4e", 0.4143, 0.7407, 0.1], ["Cl", "4e", 0.08, 0.6102, 0.3078], ["Cl", "4e", 0.1093, 0.6002, 0.7627], ["Cl", "4e", 0.313, 0.0588, 0.08]], "relaxed_in": "r²SCAN+rVV10", "before_relaxation": {"source": "a measured one from the Crystallography Open Database", "space_group": "P2_1/c", "cell": {"a": 8.096, "b": 15.258, "c": 8.224, "beta": 113.02}, "sites": [["N", "4e", 0.3469, 0.144, 0.6928], ["H", "4e", 0.106, 0.1959, 0.637], ["H", "4e", 0.1858, 0.218, 0.4962], ["H", "4e", 0.1931, 0.036, 0.6327], ["H", "4e", 0.2582, 0.2338, 0.1791], ["H", "4e", 0.2735, 0.0579, 0.4923], ["H", "4e", 0.277, 0.724, 0.479], ["H", "4e", 0.3955, 0.0162, 0.6739], ["H", "4e", 0.426, 0.616, 0.637], ["Hf", "2a", 0, 0, 0], ["C", "4e", 0.213, 0.2117, 0.6202], ["C", "4e", 0.298, 0.0559, 0.6163], ["C", "4e", 0.4977, 0.1583, 0.819], ["S", "4e", 0.4323, 0.7414, 0.0874], ["Cl", "4e", 0.0676, 0.6101, 0.3174], ["Cl", "4e", 0.1224, 0.5989, 0.7538], ["Cl", "4e", 0.2988, 0.0619, 0.0758]]}}, "notes_on_the_results": {"notes": ["DFT reaches this structure both by itself and after a learned potential has taken the relaxation's first steps. No distortion of lower symmetry was looked for, except any that an order of spins or orbitals brings, so the crystal may be unstable against one.", "Its volume ends 8% smaller than in the measured structure from which it began. The calculation leaves out thermal and zero-point expansion.", "The strongest bonds, judged by their lengths, form separate C₃H₈NS and HfCl₆ groups, and the shortest contact between those is H–Cl at 2.33 Å. Between atoms other than H it is C–Cl at 3.32 Å.", "The formation energy is relative to N₂ molecules, H₂ molecules, hcp Hf, graphite, orthorhombic S₈ and Cl₂ molecules.", "No moments survive from a start with parallel spins.", "The band gap is direct, at Γ."]}, "run_times": {"relaxation_and_ground_state": ["The learned potential PET-MAD, first guess at the structure, which DFT may not use (66 atoms): 26 s on 4 vCPUs (AMD EPYC).", "r²SCAN+rVV10 single point, 3 runs (66 atoms): from 8 s (8 k-points) to 58 s (12 k-points, spin-polarised) on 16 vCPUs, summing to 1.8 min.", "r²SCAN+rVV10 relaxation, 5 runs (66 atoms): from 12 s (12 k-points, 2 steps) to 51 s (12 k-points, 13 steps) on 16 vCPUs, summing to 2.3 min.", "r²SCAN+rVV10 single point with band energies, 2 runs (66 atoms, 12 k-points): 14 s (bands at 5 k-points) and 21 s (bands at 46 k-points) on 16 vCPUs (AMD EPYC).", "r²SCAN+rVV10+SOC single point with band energies (66 atoms, 8 k-points, bands at 12 k-points): 30 s on 16 vCPUs (AMD EPYC).", "Together these used 86 vCPU-minutes."]}}